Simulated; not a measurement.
{"formula": "Bi2InS4", "space_group": "Pbam", "property": "plasma frequency and Fermi velocity", "method": {"name": "r²SCAN", "program": "The DFT code and BoltzTraP2 26.3.1", "known_error": "In our tests on 28 metals, its plasma frequencies missed the measured ones by 13% in the median and were mostly too high, most of all in the magnets Fe and FeSn, at 1.7 and 2.6 times the measured."}, "notes": ["BoltzTraP2 interpolated the bands from 285 irreducible k-points. The sums over the Fermi surface are at 300 K, without spin–orbit coupling. The plasma frequency is Drude's, unscreened. All electrons are taken to have one mean free path λ, which isn't calculated. Correlations that make electrons heavier are left out."], "values": {"plasma_frequency_eV": 2.65, "rms_fermi_velocity_1e5_m_per_s": 3.99, "resistivity_times_mean_free_path_1e-16_ohm_m2": 29.9, "lowest_plasma_frequency_eV": 2.33, "highest_plasma_frequency_eV": 2.87, "resistivity_times_mean_free_path_along_best_axis_1e-16_ohm_m2": 24.9, "resistivity_times_mean_free_path_along_worst_axis_1e-16_ohm_m2": 38.5}, "structure": {"cell": {"a": 7.281, "b": 12.569, "c": 3.785}, "sites": [["Bi", "4g", 0.1099, 0.3457, 0], ["In", "2b", 0, 0, 0.5], ["S", "4g", 0.2429, 0.0411, 0], ["S", "4h", 0.1224, 0.7994, 0.5]], "relaxed_in": "r²SCAN", "starting_structure": "a calculated one from the Alexandria database"}, "ground_state": {"method": "r²SCAN", "program": "dft", "energy_above_hull_meV_per_atom": 122, "magnetic_order": "none"}, "notes_on_the_results": {"notes": ["The plasma frequency is 2.87 eV along c, 2.72 along a and 2.33 along b, with a root mean square of 2.65.", "The resistivity times λ is 24.9 × 10⁻¹⁶ Ω m² along c, 29.2 along a and 38.5 along b, with a harmonic mean of 29.9.", "The remaining notes are on the crystal's structure and ground state.", "Spin–orbit coupling takes the ground state's density of states at the Fermi level from 0.42 to 0.51 per eV per atom."]}, "run_times": {"this_property": ["r²SCAN single point with band energies, 5 runs (14 atoms, 128 k-points): from 9 s (bands at 120 k-points) to 19 s (bands at 320 k-points) on 16 vCPUs (AMD EPYC), summing to 70 s.", "BoltzTraP2, band interpolation and Boltzmann transport, 3 runs (14 atoms): from 3 s (4 bands, 48 irreducible k-points) to 3 s (5 bands, 285 irreducible k-points) on 4 vCPUs (AMD EPYC), summing to 9 s.", "Together these used 19 vCPU-minutes."]}}